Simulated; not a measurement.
{"formula": "Au5Ge", "space_group": "Cmmm", "property": "relaxed structure and formation energy", "method": {"name": "r²SCAN", "program": "dft", "known_error": "On alloys and other crystals with few anions or none in our tests, it missed measured formation enthalpies by 0.05 eV per atom and volumes by 1.5% on average. Its competing phases and elements may have used any of our builds. Put on one zero, their energies agreed within 0.13 meV per atom in nine of ten, but about one magnetic run in fifty ended in another state."}, "notes": ["The values with spin–orbit coupling rest on a further run, with no atom moved. All the others leave it out.", "The hull is built from a list of measured and predicted phases of these elements, in the same method. Most of those were relaxed by a learned potential and then loosely by DFT, which in a few left the potential's cell as it was.", "In our tests the cohesive energies of 22 transition metals missed by 0.4 eV per atom on average, and a compound carries its elements' errors in proportion.", "The states at the Fermi level are averaged over about 0.1 eV.", "A label such as Au1 counts that element's sites, in the structure's order.", "The formation energy is relative to fcc Au and diamond Ge."], "caution": "Some of these results are doubtful; see the notes after them.", "values": {"formation_energy_eV_per_atom": 0.088, "energy_above_hull_meV_per_atom": 88, "cohesive_energy_eV_per_atom": 3.41, "band_gap_eV": 0.0, "states_at_fermi_level_per_eV_per_atom": 0.25, "unenhanced_sommerfeld_coefficient_mJ_per_K2_per_mol_of_atoms": 0.59, "density_g_per_cm3": 16.34, "volume_Å3_per_atom": 17.91, "magnetic_order": "none", "formation_energy_with_spin_orbit_eV_per_atom": 0.089, "band_gap_with_spin_orbit_eV": 0.0, "states_at_fermi_level_with_spin_orbit_per_eV_per_atom": 0.25, "dimensions_of_bonding": 3, "is_polar": false, "nearest_neighbours_Å": {"Au–Au": 2.81, "Au–Ge": 2.84}, "neighbours": {"Au1": "10 Au (2 at 2.85, 4 at 2.86 and 4 at 2.90 Å)", "Au2": "8 Au at 2.81 to 2.91 Å and 2 Ge at 2.89 Å", "Au3": "3 Ge (1 at 2.84 and 2 at 2.87 Å) and 7 Au at 2.84 to 2.91 Å", "Ge": "10 Au (2 at 2.84, 4 at 2.87 and 4 at 2.89 Å)"}, "lowest_mixture_of_other_formulas": [{"formula": "Au", "share_of_atoms": 0.833}, {"formula": "Ge", "share_of_atoms": 0.167}], "energy_above_that_mixture_meV_per_atom": 88}, "structure": {"cell": {"a": 4.99, "b": 8.519, "c": 5.056}, "sites": [["Au", "2a", 0, 0, 0], ["Au", "4i", 0, 0.3349, 0], ["Au", "4j", 0, 0.1668, 0.5], ["Ge", "2c", 0.5, 0, 0.5]], "relaxed_in": "r²SCAN", "before_relaxation": {"source": "a calculated one from the Alexandria database", "space_group": "C2/m", "cell": {"a": 4.974, "b": 8.911, "c": 5.032, "beta": 99.83}, "sites": [["Au", "2a", 0, 0, 0], ["Au", "4g", 0, 0.3353, 0], ["Au", "4h", 0, 0.1642, 0.5], ["Ge", "2d", 0, 0.5, 0.5]]}}, "notes_on_the_results": {"notes": ["DFT reaches this structure both by itself and after a learned potential has taken the relaxation's first steps. No distortion of lower symmetry was looked for, except any that an order of spins or orbitals brings, so the crystal may be unstable against one.", "In a separate calculation of its elastic constants at 0 K, a strain lowered the structure's energy, so it came out mechanically unstable. These values are for it undistorted.", "The crystal's relaxation began in space group C2/m with 6 atoms in the primitive cell, and ended within 0.03 Å of the higher symmetry of space group Cmmm.", "Another structure of this formula, one built by analogy in space group R32, lies 1 meV per atom below the crystal, which counts as a tie, and its volume is about 2% smaller.", "No lower state came from starting with parallel spins."]}, "run_times": {"relaxation_and_ground_state": ["The learned potential PET-MAD, first guess at the structure, which DFT may not use (6 atoms): 13 s on 4 vCPUs (AMD EPYC).", "r²SCAN single point, 6 runs (6 atoms): from 8 s (7×7×7 k-mesh, light settings) to 17 s (900 k-points) on 4 vCPUs (Intel Xeon), summing to 72 s.", "r²SCAN relaxation, 4 runs (6 atoms): from 5 s (900 k-points, 4 steps) to 12 s (360 k-points, 6 steps) on 16 vCPUs, summing to 31 s.", "r²SCAN relaxation (6 atoms, 135 k-points, 5 steps): 14 s on 4 vCPUs (Intel Xeon).", "r²SCAN single point with band energies (6 atoms, 448 k-points, bands at 312 k-points): 10 s on 16 vCPUs (Intel Xeon).", "r²SCAN single point with density of states (6 atoms, 180 k-points, 1,440-point k-mesh for the density of states): 25 s on 4 vCPUs (Intel Xeon).", "r²SCAN+SOC single point with density of states (6 atoms, 180 k-points, 1,440-point k-mesh for the density of states): 11 s on 16 vCPUs (AMD EPYC).", "Together these used 22 vCPU-minutes."]}}